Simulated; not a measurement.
{"formula": "Ag8CuF6", "space_group": "P-1", "property": "orbital make-up of the electronic states", "method": {"name": "r²SCAN, with Löwdin's projections of the states", "program": "our DFT code", "known_error": "In our tests on 61 crystals, our DFT code and VASP agreed within 0.05 eV on a centre and 1 point on a share nine times in ten, but another choice of orbitals often changes a share by 10 to 60% of itself, and typically moves a centre by 0.1 eV, or by 0.3 for an early metal's d and 0.7 for a metal's p."}, "notes": ["Our DFT code projects the states on free atoms' orbitals, made orthogonal by Löwdin's method, and our own script averages over energy, so counts and shares are approximate.", "A shell's centre is the mean energy of the middle 80% of its filled states, over all its element's atoms, and its marks are the means around their 10% and 90% points. Its count includes its share of the bonds, so a formally empty shell has one too.", "What a shell has below the lowest energy that is counted, as in the 2s bands of N, O and F, is left out, so its count can be short.", "Energies are from the Fermi level, and states are counted down to −12 eV. A shell may have gaps between its marks, so its centre is a mean and needn't be a level. Weight in a distant band can pull a mark far out, and the centre too.", "Densities of states are of both spins, and are converged to about 5%, except beside narrow peaks and in dips. Those at the Fermi level are averaged over about 0.1 eV, so beside a steep edge they take in its tail.", "The remaining notes are on the crystal's structure and ground state.", "Without a U, r²SCAN can turn an insulating oxide or halide with moments into a metal.", "r²SCAN can give a metal moments that are too large, or that the real one lacks, and can choose the wrong order."], "caution": "Some of these results are doubtful; see the notes after them.", "structure": {"cell": {"a": 5.436, "b": 5.462, "c": 8.878, "alpha": 91.17, "beta": 106.09, "gamma": 119.75}, "sites": [["Ag", "2i", 0.0975, 0.8896, 0.6271], ["Ag", "2i", 0.2686, 0.7846, 0.3743], ["Ag", "2i", 0.3887, 0.6873, 0.0844], ["Ag", "2i", 0.4051, 0.5236, 0.6258], ["Cu", "1a", 0, 0, 0], ["F", "2i", 0.0205, 0.7364, 0.8657], ["F", "2i", 0.1537, 0.3063, 0.8378], ["F", "2i", 0.3963, 0.1271, 0.1402]], "relaxed_in": "r²SCAN", "starting_structure": "a calculated one from the Alexandria database"}, "values": {"filled_shells": {"Ag 4d": {"electrons_per_atom": 9.9, "centre_eV": -3.69, "lower_mark_eV": -5.3, "upper_mark_eV": -2.3}, "Cu 3d": {"electrons_per_atom": 9.2, "centre_eV": -2.98, "lower_mark_eV": -6.3, "upper_mark_eV": -1.5}, "F 2p": {"electrons_per_atom": 5.7, "centre_eV": -5.3, "lower_mark_eV": -6.8, "upper_mark_eV": -2.4}}, "states_at_the_fermi_level_per_eV_per_atom": 0.14, "mean_states_per_eV_per_atom_in_ranges_from_the_fermi_level": {"−1.5 to 0 eV": 0.14, "−0.3 to 0 eV": 0.13, "0 to 0.3 eV": 0.13, "0 to 1.5 eV": 0.14}, "shares_at_the_fermi_level_percent": {"Ag 4d": 13, "F 2p": 10, "Cu 3d": 6, "the rest": 71}, "states_at_the_fermi_level_per_eV_per_atom_of_its_element": {"Ag 4d": 0.034, "Cu 3d": 0.13, "F 2p": 0.036}}, "ground_state": {"method": "r²SCAN", "program": "our DFT code", "energy_above_hull_meV_per_atom": 82, "magnetic_order": "ferromagnetic", "kind_of_order_is_decided_in_this_method": false}, "notes_on_the_results": {"notes": ["Within 1.5 eV of the Fermi level the density of states, per eV and atom and averaged over about 0.1 eV, is highest (0.31) at −1.00 eV. It stays above half of that from −1.18 to −0.88 eV. Within 1.5 eV of the Fermi level it is lowest (0.089) at −1.40 eV.", "The rest of the states lies in shells that aren't named, such as most elements' outer s, or in no orbital, as between the atoms. At the Fermi level it is so large that the named shells are a poor description. Most metals' empty p shells aren't projected on, so their neighbours' counts and shares take in part of that weight.", "The remaining notes are on the crystal's structure and ground state.", "The crystal's relaxation began in space group R-3 with 15 atoms in the primitive cell, and didn't keep that symmetry.", "The magnetic order is undecided, since the lowest states are too close to rank with confidence."]}, "run_times": {"this_property": ["Our DFT code, r²SCAN single point with density of states, 2 runs (15 atoms, 1,680-point k-mesh for the density of states, spin-polarised): 5.9 min (320 k-points) and 12 min (1,008 k-points) on 16 vCPUs (Intel Xeon)."]}}